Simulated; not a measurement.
{"formula": "GeSb2Se4", "space_group": "R3m", "property": "quasiparticle band gap", "method": {"name": "G₀W₀ from HSE06, without phonons or spin–orbit coupling", "program": "dft", "known_error": "In our tests on six crystals whose gaps in r²SCAN are too narrow to start from, G₀W₀ from HSE06 without spin–orbit coupling was 0.1 to 0.5 eV wider than the measured gap."}, "notes": ["Spin–orbit coupling on Sb can narrow the gap by tenths of an eV or more where its p or d states form a band edge, above all a degenerate one.", "The DFT code gives the quasiparticle levels, and our own scripts extrapolate them in plane waves and k-points and interpolate them onto a denser mesh of k-points.", "Coordinates of k are in the reciprocal axes of the conventional cell."], "caution": "The crystal's structure or ground state is in some doubt; see the notes after the results.", "structure": {"cell": {"a": 3.984, "c": 39.616}, "sites": [["Ge", "3a", 0, 0, 0], ["Sb", "3a", 0, 0, 0.1416], ["Sb", "3a", 0, 0, 0.5708], ["Se", "3a", 0, 0, 0.2777], ["Se", "3a", 0, 0, 0.4358], ["Se", "3a", 0, 0, 0.6987], ["Se", "3a", 0, 0, 0.8572]], "relaxed_in": "r²SCAN+rVV10", "starting_structure": "a calculated one, made by putting other elements into a structure from the Materials Project or the Crystallography Open Database and relaxing it with the learned potential PET-OMat"}, "values": {"band_gap_eV": 0.49, "gap_type": "direct", "valence_top_at": "near k = (0.02, 0.02, 1.46)", "conduction_bottom_at": "near k = (0.02, 0.02, 1.46)", "least_direct_gap_eV": 0.49, "numerical_error_eV": 0.06, "quasiparticle_weight_at_valence_top": 0.77, "quasiparticle_weight_at_conduction_bottom": 0.78, "gap_between_the_same_states_in_HSE06_eV": 0.43, "gap_between_the_same_states_with_bare_exchange_eV": 3.7, "band_gap_with_spin_orbit_eV": null}, "ground_state": {"method": "r²SCAN+rVV10", "program": "dft", "energy_above_hull_meV_per_atom": 45, "band_gap_eV": 0.27, "band_gap_with_spin_orbit_eV": 0.0, "magnetic_order": "none"}, "notes_on_the_results": {"notes": ["On 100 k-points, with the screening and the empty bands cut off at 100 eV, G₀W₀'s gap is an unconverged 0.48 eV. Extrapolating the mesh, from 25 and 100 points, changes that by −0.03 eV. Extrapolating the basis, by runs with harder PAW files and cutoffs of up to 260 eV on a coarser mesh, and by a remainder that is fitted to higher cutoffs in small cells, changes it by +0.04 eV. An edge lies between the mesh's points, where the correction is interpolated. The numerical error is about ±0.06 eV, mostly from the basis.", "The gap with spin–orbit coupling isn't given as a value. The coupling leaves r²SCAN with little or no gap. Adding its shifts all the same would leave 0.26 eV, which may be far out.", "The remaining notes are on the crystal's structure and ground state.", "Another structure of this formula, one from OQMD in space group R-3m, lies 15 meV per atom below the crystal."]}, "run_times": {"this_property": ["G₀W₀@HSE06 quasiparticle energies with their ground state, 2 runs (7 atoms, 466 bands, 100 eV screening cutoff): 11 s (4 k-points) and 42 s (25 k-points) on 4 vCPUs (AMD EPYC).", "G₀W₀@HSE06 quasiparticle energies with their ground state (7 atoms, 100 k-points, 466 bands, 100 eV screening cutoff): 41 s on 60 vCPUs (Intel Xeon).", "G₀W₀@HSE06 quasiparticle energies with their ground state, 3 runs (7 atoms, 4 k-points): from 11 s (504 bands, 105 eV screening cutoff) to 46 s (1,788 bands, 260 eV screening cutoff) on 16 vCPUs (AMD EPYC), summing to 74 s.", "r²SCAN+rVV10 single point with band energies, 2 runs (7 atoms, 128 k-points): 8 s (bands at 5 k-points) and 9 s (bands at 8 k-points) on 4 vCPUs (AMD EPYC).", "r²SCAN single point, 2 runs (7 atoms): 9 s (64 k-points) and 15 s (256 k-points) on 4 vCPUs (AMD EPYC).", "r²SCAN single point with band energies, 6 runs (7 atoms, 128 k-points): from 12 s (bands at 15 k-points) to 25 s (bands at 89 k-points) on 4 vCPUs (AMD EPYC), summing to 1.7 min.", "r²SCAN+SOC single point with band energies (7 atoms, 100 k-points, with a search for the band edges over many further k-points): 25 s on 16 vCPUs (AMD EPYC).", "r²SCAN single point with band energies (7 atoms, 128 k-points, bands at 5 k-points): 8 s on 4 vCPUs (AMD EPYC).", "Together these used 81 vCPU-minutes."]}}